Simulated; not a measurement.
{"material": "amorphous B₂Ge₂O₇ on 4H-SiC", "family": "amorphous insulators on GaN and silicon carbide", "design": {"channel": "4H-SiC", "host": "Ge", "guest": "B", "share": 0.5, "nitrogen": 0}, "what": "one periodic stack of amorphous B₂Ge₂O₇ and 4H-SiC(0001), with two interfaces", "formula": "B20C120Ge20H24O82Si120", "method": "Quenched from the melt with the learned potential PET-MAD, and partly relaxed in r²SCAN with the channel's inner planes held. The barriers use this stack's line-up, HSE06 edges for the channel, and dielectric-dependent PBE0 edges for the vibrating glass. The channel is two mirrored halves, whose backs are capped with hydrogen and face each other across a gap.", "check_against_measurements": {"summary": "Barriers for holes were compared with 18 photoemission values from three groups, mostly of simple oxides on GaN. A change of insulator within one group's values was 0.63 eV off, against 1.03 eV for predicting no change, but among the metal oxides alone it was hardly better than predicting no change. Barriers for electrons failed the same check (1.6 eV off, no better than no change), and oxynitrides, the interface's own dipole and the other properties are unchecked.", "properties": {"barrier for holes": {"bar": "missed, with an error in a change of 0.63 eV, where 0.5 was allowed and predicting no change gives 1.03", "least_change_taken_as_resolved": "0.65 eV"}}, "failed": {"barrier for electrons": "an error in a change of 1.63 eV, against a bar of 0.50 and 1.60 for predicting no change"}}, "known_limit": "Against 12 measured cases on GaN and SiC, ten of this method's conduction edges were within about 0.8 eV, as often high as low. MgO's was about 3 eV too low, and that of an oxide of Al and Ti 1.5 eV too high. So a change in the barrier for electrons between insulators was no better than predicting none.", "caveats": ["By our own rule, a cell is partly crystallised if its cations' strongest Bragg peak is over half a perfect crystal's. Glassy ones have 0.15 to 0.4 of it, and some lie between.", "The hybrid's gaps of these glasses can miss those of real films by about 2 eV either way. Silica's is 9.9 eV against a measured 8.9 (Afanas'ev and Stesmans, 2000), and MgO's barriers on GaN are 2.3 eV for holes and 0.1 for electrons, against a measured 1.2 and 2.8 (Supardan and colleagues, 2019)."], "quench_ps": 13.8, "partly_crystallised": false, "strongest_bragg_peak_of_the_cations": 0.211, "barriers_ev": {"electrons": 2.416, "holes": 2.748}, "r2scan_gap_at_one_k_point_ev": 0.002, "largest_force_left_ev_angstrom": 0.123, "structure_from_learned_potential": {"lattice_angstrom": [[9.228, 5.328, 0.0], [-9.228, 5.328, 0.0], [0.0, 0.0, 46.847]], "sites_fractional": [["Si", 0.9982, 0.5, 0.5855], ["Si", 0.1709, 0.8392, 0.5861], ["Si", 0.0025, 0.0071, 0.5842], ["Si", 0.1646, 0.3299, 0.5842], ["Si", 0.3309, 0.6677, 0.5881], ["Si", 0.3312, 0.1654, 0.5843], ["Si", 0.5037, 0.501, 0.5857], ["Si", 0.6664, 0.8381, 0.5848], ["Si", 0.493, 0.0014, 0.5865], ["Si", 0.6681, 0.3346, 0.5849], ["Si", 0.8347, 0.6708, 0.5834], ["Si", 0.8313, 0.1685, 0.5843], ["C", 0.1657, 0.6674, 0.5731], ["C", 0.3324, 0.0016, 0.5702], ["C", 0.1681, 0.1685, 0.5698], ["C", 0.3341, 0.5014, 0.5737], ["C", 0.4964, 0.834, 0.5729], ["C", 0.5011, 0.3343, 0.572], ["C", 0.6657, 0.6696, 0.5712], ["C", 0.8331, 0.0028, 0.5712], ["C", 0.6637, 0.1665, 0.5717], ["C", 0.8334, 0.5015, 0.571], ["C", 0.0023, 0.8381, 0.5721], ["C", 0.9997, 0.3348, 0.5711], ["Si", 0.1668, 0.6669, 0.5322], ["Si", 0.3332, 0.0001, 0.5311], ["Si", 0.1669, 0.1667, 0.5306], ["Si", 0.3337, 0.5007, 0.5322], ["Si", 0.4986, 0.8332, 0.5321], ["Si", 0.5003, 0.3333, 0.5315], ["Si", 0.6661, 0.6671, 0.5312], ["Si", 0.8332, 0.0006, 0.5311], ["Si", 0.6656, 0.1663, 0.5315], ["Si", 0.8334, 0.4999, 0.5311], ["Si", 0.0011, 0.8346, 0.5316], ["Si", 0.9998, 0.3336, 0.5312], ["C", 0.1667, 0.5, 0.5179], ["C", 0.3333, 0.8333, 0.5179], ["C", 0.1667, 1.0, 0.5179], ["C", 0.3333, 0.3333, 0.5179], ["C", 0.5, 0.6667, 0.5179], ["C", 0.5, 0.1667, 0.5179], ["C", 0.6667, 0.5, 0.5179], ["C", 0.8333, 0.8333, 0.5179], ["C", 0.6667, 1.0, 0.5179], ["C", 0.8333, 0.3333, 0.5179], ["C", 0.0, 0.6667, 0.5179], ["C", 0.0, 0.1667, 0.5179], ["Si", 0.1667, 0.5, 0.4775], ["Si", 0.3333, 0.8333, 0.4775], ["Si", 0.1667, 1.0, 0.4775], ["Si", 0.3333, 0.3333, 0.4775], ["Si", 0.5, 0.6667, 0.4775], ["Si", 0.5, 0.1667, 0.4775], ["Si", 0.6667, 0.5, 0.4775], ["Si", 0.8333, 0.8333, 0.4775], ["Si", 0.6667, 1.0, 0.4775], ["Si", 0.8333, 0.3333, 0.4775], ["Si", 0.0, 0.6667, 0.4775], ["Si", 0.0, 0.1667, 0.4775], ["C", 0.1667, 0.6667, 0.464], ["C", 0.3333, 0.0, 0.464], ["C", 0.1667, 0.1667, 0.464], ["C", 0.3333, 0.5, 0.464], ["C", 0.5, 0.8333, 0.464], ["C", 0.5, 0.3333, 0.464], ["C", 0.6667, 0.6667, 0.464], ["C", 0.8333, 0.0, 0.464], ["C", 0.6667, 0.1667, 0.464], ["C", 0.8333, 0.5, 0.464], ["C", 0.0, 0.8333, 0.464], ["C", 0.0, 0.3333, 0.464], ["Si", 0.1667, 0.6667, 0.4237], ["Si", 0.3333, 0.0, 0.4237], ["Si", 0.1667, 0.1667, 0.4237], ["Si", 0.3333, 0.5, 0.4237], ["Si", 0.5, 0.8333, 0.4237], ["Si", 0.5, 0.3333, 0.4237], ["Si", 0.6667, 0.6667, 0.4237], ["Si", 0.8333, 0.0, 0.4237], ["Si", 0.6667, 0.1667, 0.4237], ["Si", 0.8333, 0.5, 0.4237], ["Si", 0.0, 0.8333, 0.4237], ["Si", 0.0, 0.3333, 0.4237], ["C", 1.0, 0.5, 0.4104], ["C", 0.1667, 0.8333, 0.4104], ["C", 0.0, 0.0, 0.4104], ["C", 0.1667, 0.3333, 0.4104], ["C", 0.3333, 0.6667, 0.4104], ["C", 0.3333, 0.1667, 0.4104], ["C", 0.5, 0.5, 0.4104], ["C", 0.6667, 0.8333, 0.4104], ["C", 0.5, 1.0, 0.4104], ["C", 0.6667, 0.3333, 0.4104], ["C", 0.8333, 0.6667, 0.4104], ["C", 0.8333, 0.1667, 0.4104], ["Si", 1.0, 0.5, 0.37], ["Si", 0.1667, 0.8333, 0.37], ["Si", 0.0, 0.0, 0.37], ["Si", 0.1667, 0.3333, 0.37], ["Si", 0.3333, 0.6667, 0.37], ["Si", 0.3333, 0.1667, 0.37], ["Si", 0.5, 0.5, 0.37], ["Si", 0.6667, 0.8333, 0.37], ["Si", 0.5, 1.0, 0.37], ["Si", 0.6667, 0.3333, 0.37], ["Si", 0.8333, 0.6667, 0.37], ["Si", 0.8333, 0.1667, 0.37], ["C", 0.1667, 0.6667, 0.3565], ["C", 0.3333, 0.0, 0.3565], ["C", 0.1667, 0.1667, 0.3565], ["C", 0.3333, 0.5, 0.3565], ["C", 0.5, 0.8333, 0.3565], ["C", 0.5, 0.3333, 0.3565], ["C", 0.6667, 0.6667, 0.3565], ["C", 0.8333, 0.0, 0.3565], ["C", 0.6667, 0.1667, 0.3565], ["C", 0.8333, 0.5, 0.3565], ["C", 0.0, 0.8333, 0.3565], ["C", 0.0, 0.3333, 0.3565], ["H", 0.1667, 0.6667, 0.3337], ["H", 0.3333, 0.0, 0.3337], ["H", 0.1667, 0.1667, 0.3337], ["H", 0.3333, 0.5, 0.3337], ["H", 0.5, 0.8333, 0.3337], ["H", 0.5, 0.3333, 0.3337], ["H", 0.6667, 0.6667, 0.3337], ["H", 0.8333, 0.0, 0.3337], ["H", 0.6667, 0.1667, 0.3337], ["H", 0.8333, 0.5, 0.3337], ["H", 0.0, 0.8333, 0.3337], ["H", 0.0, 0.3333, 0.3337], ["Si", 0.0008, 0.5014, 0.9997], ["Si", 0.1703, 0.8376, 0.0003], ["Si", 0.0027, 0.004, 0.0002], ["Si", 0.1681, 0.3358, 0.0011], ["Si", 0.3389, 0.6687, 0.9992], ["Si", 0.3391, 0.1755, 0.0], ["Si", 0.4998, 0.4963, 0.0008], ["Si", 0.6664, 0.8348, 0.0002], ["Si", 0.4997, 0.0034, 0.9996], ["Si", 0.6593, 0.337, 0.9981], ["Si", 0.8362, 0.6762, 0.9974], ["Si", 0.8342, 0.1703, 0.0002], ["C", 0.1697, 0.6686, 0.0125], ["C", 0.3346, 0.0043, 0.0135], ["C", 0.168, 0.1691, 0.0136], ["C", 0.3348, 0.5023, 0.0138], ["C", 0.5009, 0.8367, 0.0136], ["C", 0.501, 0.3354, 0.016], ["C", 0.6679, 0.6686, 0.013], ["C", 0.8336, 0.002, 0.0132], ["C", 0.6668, 0.1709, 0.0124], ["C", 0.8333, 0.505, 0.0111], ["C", 0.0019, 0.8363, 0.0134], ["C", 0.0003, 0.3357, 0.0145], ["Si", 0.1673, 0.6667, 0.0532], ["Si", 0.3337, 0.0011, 0.0535], ["Si", 0.1671, 0.167, 0.0536], ["Si", 0.3336, 0.5004, 0.0537], ["Si", 0.5, 0.8338, 0.0536], ["Si", 0.5003, 0.3335, 0.0544], ["Si", 0.6673, 0.6667, 0.0532], ["Si", 0.8333, 0.0003, 0.0535], ["Si", 0.6664, 0.1678, 0.053], ["Si", 0.8327, 0.501, 0.0525], ["Si", 1.0, 0.8334, 0.0534], ["Si", 0.9999, 0.3337, 0.054], ["C", 0.1667, 0.5, 0.0671], ["C", 0.3333, 0.8333, 0.0671], ["C", 0.1667, 1.0, 0.0671], ["C", 0.3333, 0.3333, 0.0671], ["C", 0.5, 0.6667, 0.0671], ["C", 0.5, 0.1667, 0.0671], ["C", 0.6667, 0.5, 0.0671], ["C", 0.8333, 0.8333, 0.0671], ["C", 0.6667, 1.0, 0.0671], ["C", 0.8333, 0.3333, 0.0671], ["C", 0.0, 0.6667, 0.0671], ["C", 0.0, 0.1667, 0.0671], ["Si", 0.1667, 0.5, 0.1075], ["Si", 0.3333, 0.8333, 0.1075], ["Si", 0.1667, 1.0, 0.1075], ["Si", 0.3333, 0.3333, 0.1075], ["Si", 0.5, 0.6667, 0.1075], ["Si", 0.5, 0.1667, 0.1075], ["Si", 0.6667, 0.5, 0.1075], ["Si", 0.8333, 0.8333, 0.1075], ["Si", 0.6667, 1.0, 0.1075], ["Si", 0.8333, 0.3333, 0.1075], ["Si", 0.0, 0.6667, 0.1075], ["Si", 0.0, 0.1667, 0.1075], ["C", 0.1667, 0.6667, 0.121], ["C", 0.3333, 0.0, 0.121], ["C", 0.1667, 0.1667, 0.121], ["C", 0.3333, 0.5, 0.121], ["C", 0.5, 0.8333, 0.121], ["C", 0.5, 0.3333, 0.121], ["C", 0.6667, 0.6667, 0.121], ["C", 0.8333, 0.0, 0.121], ["C", 0.6667, 0.1667, 0.121], ["C", 0.8333, 0.5, 0.121], ["C", 0.0, 0.8333, 0.121], ["C", 0.0, 0.3333, 0.121], ["Si", 0.1667, 0.6667, 0.1613], ["Si", 0.3333, 0.0, 0.1613], ["Si", 0.1667, 0.1667, 0.1613], ["Si", 0.3333, 0.5, 0.1613], ["Si", 0.5, 0.8333, 0.1613], ["Si", 0.5, 0.3333, 0.1613], ["Si", 0.6667, 0.6667, 0.1613], ["Si", 0.8333, 0.0, 0.1613], ["Si", 0.6667, 0.1667, 0.1613], ["Si", 0.8333, 0.5, 0.1613], ["Si", 0.0, 0.8333, 0.1613], ["Si", 0.0, 0.3333, 0.1613], ["C", 1.0, 0.5, 0.1746], ["C", 0.1667, 0.8333, 0.1746], ["C", 0.0, 0.0, 0.1746], ["C", 0.1667, 0.3333, 0.1746], ["C", 0.3333, 0.6667, 0.1746], ["C", 0.3333, 0.1667, 0.1746], ["C", 0.5, 0.5, 0.1746], ["C", 0.6667, 0.8333, 0.1746], ["C", 0.5, 1.0, 0.1746], ["C", 0.6667, 0.3333, 0.1746], ["C", 0.8333, 0.6667, 0.1746], ["C", 0.8333, 0.1667, 0.1746], ["Si", 1.0, 0.5, 0.215], ["Si", 0.1667, 0.8333, 0.215], ["Si", 0.0, 0.0, 0.215], ["Si", 0.1667, 0.3333, 0.215], ["Si", 0.3333, 0.6667, 0.215], ["Si", 0.3333, 0.1667, 0.215], ["Si", 0.5, 0.5, 0.215], ["Si", 0.6667, 0.8333, 0.215], ["Si", 0.5, 1.0, 0.215], ["Si", 0.6667, 0.3333, 0.215], ["Si", 0.8333, 0.6667, 0.215], ["Si", 0.8333, 0.1667, 0.215], ["C", 0.1667, 0.6667, 0.2284], ["C", 0.3333, 0.0, 0.2284], ["C", 0.1667, 0.1667, 0.2284], ["C", 0.3333, 0.5, 0.2284], ["C", 0.5, 0.8333, 0.2284], ["C", 0.5, 0.3333, 0.2284], ["C", 0.6667, 0.6667, 0.2284], ["C", 0.8333, 0.0, 0.2284], ["C", 0.6667, 0.1667, 0.2284], ["C", 0.8333, 0.5, 0.2284], ["C", 0.0, 0.8333, 0.2284], ["C", 0.0, 0.3333, 0.2284], ["H", 0.1667, 0.6667, 0.2513], ["H", 0.3333, 0.0, 0.2513], ["H", 0.1667, 0.1667, 0.2513], ["H", 0.3333, 0.5, 0.2513], ["H", 0.5, 0.8333, 0.2513], ["H", 0.5, 0.3333, 0.2513], ["H", 0.6667, 0.6667, 0.2513], ["H", 0.8333, 0.0, 0.2513], ["H", 0.6667, 0.1667, 0.2513], ["H", 0.8333, 0.5, 0.2513], ["H", 0.0, 0.8333, 0.2513], ["H", 0.0, 0.3333, 0.2513], ["O", 0.3852, 0.9604, 0.7568], ["O", 0.004, 0.0064, 0.9656], ["O", 0.6497, 0.3751, 0.732], ["O", 0.3221, 0.6607, 0.6229], ["Ge", 0.5159, 0.7487, 0.9419], ["O", 0.9484, 0.5153, 0.8659], ["Ge", 0.8337, 0.3339, 0.6365], ["B", 0.0741, 0.9471, 0.6838], ["O", 0.849, 0.2917, 0.6718], ["O", 0.8547, 0.8307, 0.7474], ["O", 0.2568, 0.315, 0.8464], ["O", 0.8283, 0.1807, 0.6192], ["O", 0.0893, 0.3689, 0.7664], ["O", 0.2502, 0.6773, 0.7791], ["Ge", 0.9012, 0.262, 0.7657], ["O", 0.8304, 0.2939, 0.7965], ["Ge", 0.6856, 0.5687, 0.6399], ["Ge", 0.8095, 0.6599, 0.6929], ["O", 0.0842, 0.7892, 0.7656], ["O", 0.1883, 0.5026, 0.7093], ["O", 0.5349, 0.6413, 0.9173], ["O", 0.9173, 0.6358, 0.7189], ["O", 0.7708, 0.5203, 0.6662], ["B", 0.1985, 0.8915, 0.9385], ["Ge", 0.645, 0.6049, 0.8528], ["O", 0.5048, 0.8833, 0.923], ["O", 0.8517, 0.91, 0.9138], ["Ge", 0.9355, 0.8638, 0.9404], ["B", 0.4616, 0.0643, 0.7368], ["Ge", 0.6852, 0.2114, 0.821], ["O", 0.7039, 0.0368, 0.8331], ["O", 0.6718, 0.6933, 0.6637], ["O", 0.0423, 0.1741, 0.6599], ["Ge", 0.3224, 0.018, 0.6401], ["O", 0.3211, 0.1573, 0.6187], ["O", 0.6245, 0.3382, 0.9646], ["Ge", 0.8954, 0.156, 0.6794], ["O", 0.0042, 0.4878, 0.9649], ["O", 0.6762, 0.8552, 0.619], ["B", 0.3325, 0.6951, 0.6516], ["Ge", 0.3825, 0.6309, 0.7863], ["O", 0.8485, 0.184, 0.9654], ["O", 0.0919, 0.0736, 0.7731], ["O", 0.4971, 0.0, 0.9653], ["O", 0.3587, 0.6711, 0.9645], ["O", 0.9797, 0.1806, 0.7126], ["O", 0.4001, 0.0943, 0.7147], ["B", 0.7721, 0.5704, 0.8054], ["O", 0.6088, 0.139, 0.7414], ["O", 0.1008, 0.0411, 0.7064], ["O", 0.665, 0.8313, 0.9655], ["O", 0.6443, 0.5494, 0.8172], ["Ge", 0.2368, 0.788, 0.753], ["O", 0.4786, 0.3426, 0.9245], ["B", 0.4462, 0.9499, 0.9383], ["O", 0.1576, 0.336, 0.9664], ["Ge", 0.6728, 0.8653, 0.8203], ["Ge", 0.4398, 0.4593, 0.9063], ["O", 0.1482, 0.3022, 0.6185], ["O", 0.6856, 0.3455, 0.6205], ["O", 0.8449, 0.3338, 0.7382], ["Ge", 0.0054, 0.3333, 0.9514], ["O", 0.7868, 0.5761, 0.7768], ["O", 0.1905, 0.8544, 0.6202], ["O", 0.878, 0.5733, 0.8227], ["B", 0.4889, 0.3377, 0.9547], ["O", 0.1823, 0.9727, 0.6661], ["O", 0.4589, 0.1306, 0.6653], ["O", 0.4904, 0.3281, 0.6932], ["O", 0.1756, 0.838, 0.966], ["O", 0.0828, 0.8705, 0.9229], ["O", 0.5361, 0.7969, 0.7948], ["O", 0.3879, 0.5445, 0.7548], ["O", 0.7402, 0.9864, 0.6769], ["O", 0.4736, 0.0043, 0.6206], ["O", 0.8333, 0.6743, 0.6178], ["O", 0.9344, 0.8328, 0.6805], ["B", 0.6999, 0.2829, 0.7362], ["O", 0.3611, 0.2035, 0.9663], ["B", 0.1029, 0.1631, 0.7141], ["O", 0.6333, 0.762, 0.8514], ["O", 0.2553, 0.4094, 0.9058], ["B", 0.9569, 0.3931, 0.8633], ["B", 0.8416, 0.1221, 0.8516], ["O", 0.3318, 0.9547, 0.9267], ["Ge", 0.9082, 0.6999, 0.7523], ["O", 0.6398, 0.5697, 0.7115], ["B", 0.2152, 0.6336, 0.6992], ["B", 0.4471, 0.182, 0.6908], ["Ge", 0.9028, 0.9655, 0.7728], ["B", 0.1249, 0.3844, 0.8967], ["O", 0.9615, 0.1484, 0.8343], ["O", 0.8294, 0.8769, 0.8056], ["O", 0.0522, 0.0525, 0.8816], ["Ge", 0.6415, 0.8372, 0.6554], ["O", 0.3455, 0.5184, 0.8163], ["O", 0.2364, 0.7457, 0.7166], ["O", 0.5063, 0.4691, 0.8719], ["O", 0.1521, 0.0541, 0.8211], ["O", 0.8093, 0.6308, 0.8675], ["O", 0.4921, 0.4705, 0.967], ["Ge", 0.1074, 0.1389, 0.8484], ["B", 0.0668, 0.1703, 0.6318], ["B", 0.2922, 0.3725, 0.8194], ["O", 0.2256, 0.2743, 0.7259], ["O", 0.0064, 0.3293, 0.9151], ["B", 0.8781, 0.5741, 0.852], ["O", 0.088, 0.4036, 0.87], ["O", 0.0092, 0.0375, 0.6185], ["Ge", 0.2199, 0.4238, 0.7392], ["O", 0.8461, 0.7056, 0.9625], ["O", 0.9838, 0.4838, 0.6205], ["O", 0.5225, 0.5, 0.6207], ["O", 0.4642, 0.7808, 0.6645], ["O", 0.2167, 0.6468, 0.6695], ["B", 0.5888, 0.4228, 0.7124], ["O", 0.2688, 0.2831, 0.7962], ["B", 0.9098, 0.0041, 0.8907], ["O", 0.8276, 0.0734, 0.7653], ["O", 0.825, 0.0484, 0.8779], ["O", 0.8376, 0.2622, 0.8554], ["B", 0.1741, 0.1352, 0.7967]]}, "structure_after_r2scan": {"lattice_angstrom": [[9.228, 5.328, 0.0], [-9.228, 5.328, 0.0], [0.0, 0.0, 46.847]], "sites_fractional": [["Si", 0.9974, 0.4984, 0.5858], ["Si", 0.1698, 0.8362, 0.5861], ["Si", 0.0023, 0.0057, 0.5845], ["Si", 0.1657, 0.3292, 0.5845], ["Si", 0.3311, 0.6651, 0.5879], ["Si", 0.3331, 0.1642, 0.5851], ["Si", 0.5054, 0.5004, 0.5861], ["Si", 0.6665, 0.836, 0.585], ["Si", 0.494, 0.9988, 0.5861], ["Si", 0.6666, 0.3316, 0.5842], ["Si", 0.8352, 0.6691, 0.5834], ["Si", 0.8311, 0.1688, 0.585], ["C", 0.165, 0.665, 0.573], ["C", 0.3309, 0.9988, 0.5703], ["C", 0.1686, 0.1664, 0.5702], ["C", 0.3347, 0.4993, 0.5736], ["C", 0.4961, 0.831, 0.5726], ["C", 0.4996, 0.3324, 0.572], ["C", 0.666, 0.6681, 0.5712], ["C", 0.8323, 0.0016, 0.5716], ["C", 0.6627, 0.1634, 0.5713], ["C", 0.8325, 0.4994, 0.5708], ["C", 0.0017, 0.8364, 0.572], ["C", 0.9999, 0.3332, 0.5713], ["Si", 0.1668, 0.6667, 0.5322], ["Si", 0.3334, 0.0002, 0.5311], ["Si", 0.1676, 0.1668, 0.5309], ["Si", 0.3342, 0.5005, 0.5323], ["Si", 0.4991, 0.8331, 0.5321], ["Si", 0.5001, 0.3333, 0.5316], ["Si", 0.6664, 0.6671, 0.5313], ["Si", 0.8335, 0.0009, 0.5315], ["Si", 0.6659, 0.166, 0.5314], ["Si", 0.8337, 0.5, 0.5311], ["Si", 0.0014, 0.8348, 0.5316], ["Si", 0.0002, 0.3338, 0.5314], ["C", 0.1667, 0.5, 0.5179], ["C", 0.3333, 0.8333, 0.5179], ["C", 0.1667, 1.0, 0.5179], ["C", 0.3333, 0.3333, 0.5179], ["C", 0.5, 0.6667, 0.5179], ["C", 0.5, 0.1667, 0.5179], ["C", 0.6667, 0.5, 0.5179], ["C", 0.8333, 0.8333, 0.5179], ["C", 0.6667, 1.0, 0.5179], ["C", 0.8333, 0.3333, 0.5179], ["C", 0.0, 0.6667, 0.5179], ["C", 0.0, 0.1667, 0.5179], ["Si", 0.1667, 0.5, 0.4775], ["Si", 0.3333, 0.8333, 0.4775], ["Si", 0.1667, 1.0, 0.4775], ["Si", 0.3333, 0.3333, 0.4775], ["Si", 0.5, 0.6667, 0.4775], ["Si", 0.5, 0.1667, 0.4775], ["Si", 0.6667, 0.5, 0.4775], ["Si", 0.8333, 0.8333, 0.4775], ["Si", 0.6667, 1.0, 0.4775], ["Si", 0.8333, 0.3333, 0.4775], ["Si", 0.0, 0.6667, 0.4775], ["Si", 0.0, 0.1667, 0.4775], ["C", 0.1667, 0.6667, 0.464], ["C", 0.3333, 0.0, 0.464], ["C", 0.1667, 0.1667, 0.464], ["C", 0.3333, 0.5, 0.464], ["C", 0.5, 0.8333, 0.464], ["C", 0.5, 0.3333, 0.464], ["C", 0.6667, 0.6667, 0.464], ["C", 0.8333, 0.0, 0.464], ["C", 0.6667, 0.1667, 0.464], ["C", 0.8333, 0.5, 0.464], ["C", 0.0, 0.8333, 0.464], ["C", 0.0, 0.3333, 0.464], ["Si", 0.1667, 0.6667, 0.4237], ["Si", 0.3333, 0.0, 0.4237], ["Si", 0.1667, 0.1667, 0.4237], ["Si", 0.3333, 0.5, 0.4237], ["Si", 0.5, 0.8333, 0.4237], ["Si", 0.5, 0.3333, 0.4237], ["Si", 0.6667, 0.6667, 0.4237], ["Si", 0.8333, 0.0, 0.4237], ["Si", 0.6667, 0.1667, 0.4237], ["Si", 0.8333, 0.5, 0.4237], ["Si", 0.0, 0.8333, 0.4237], ["Si", 0.0, 0.3333, 0.4237], ["C", 1.0, 0.5, 0.4104], ["C", 0.1667, 0.8333, 0.4104], ["C", 0.0, 0.0, 0.4104], ["C", 0.1667, 0.3333, 0.4104], ["C", 0.3333, 0.6667, 0.4104], ["C", 0.3333, 0.1667, 0.4104], ["C", 0.5, 0.5, 0.4104], ["C", 0.6667, 0.8333, 0.4104], ["C", 0.5, 1.0, 0.4104], ["C", 0.6667, 0.3333, 0.4104], ["C", 0.8333, 0.6667, 0.4104], ["C", 0.8333, 0.1667, 0.4104], ["Si", 1.0, 0.5, 0.37], ["Si", 0.1667, 0.8333, 0.37], ["Si", 0.0, 0.0, 0.37], ["Si", 0.1667, 0.3333, 0.37], ["Si", 0.3333, 0.6667, 0.37], ["Si", 0.3333, 0.1667, 0.37], ["Si", 0.5, 0.5, 0.37], ["Si", 0.6667, 0.8333, 0.37], ["Si", 0.5, 1.0, 0.37], ["Si", 0.6667, 0.3333, 0.37], ["Si", 0.8333, 0.6667, 0.37], ["Si", 0.8333, 0.1667, 0.37], ["C", 0.1667, 0.6667, 0.3565], ["C", 0.3333, 0.0, 0.3565], ["C", 0.1667, 0.1667, 0.3565], ["C", 0.3333, 0.5, 0.3565], ["C", 0.5, 0.8333, 0.3565], ["C", 0.5, 0.3333, 0.3565], ["C", 0.6667, 0.6667, 0.3565], ["C", 0.8333, 0.0, 0.3565], ["C", 0.6667, 0.1667, 0.3565], ["C", 0.8333, 0.5, 0.3565], ["C", 0.0, 0.8333, 0.3565], ["C", 0.0, 0.3333, 0.3565], ["H", 0.1667, 0.6667, 0.3337], ["H", 0.3333, 0.0, 0.3337], ["H", 0.1667, 0.1667, 0.3337], ["H", 0.3333, 0.5, 0.3337], ["H", 0.5, 0.8333, 0.3337], ["H", 0.5, 0.3333, 0.3337], ["H", 0.6667, 0.6667, 0.3337], ["H", 0.8333, 0.0, 0.3337], ["H", 0.6667, 0.1667, 0.3337], ["H", 0.8333, 0.5, 0.3337], ["H", 0.0, 0.8333, 0.3337], ["H", 0.0, 0.3333, 0.3337], ["Si", 0.001, 0.5, 0.9997], ["Si", 0.1703, 0.8349, 0.0005], ["Si", 0.0017, 0.0001, 0.9995], ["Si", 0.1677, 0.3336, 0.0006], ["Si", 0.3382, 0.6662, 0.9991], ["Si", 0.3385, 0.1722, 0.0002], ["Si", 0.5002, 0.4948, 0.0006], ["Si", 0.6654, 0.8309, 0.9996], ["Si", 0.5, 0.001, 0.9993], ["Si", 0.661, 0.3349, 0.9986], ["Si", 0.8357, 0.6714, 0.998], ["Si", 0.8341, 0.1682, 0.9998], ["C", 0.1689, 0.6658, 0.0127], ["C", 0.3344, 0.0013, 0.0135], ["C", 0.1663, 0.1658, 0.0132], ["C", 0.3339, 0.4992, 0.0137], ["C", 0.5004, 0.8339, 0.0133], ["C", 0.4999, 0.3325, 0.016], ["C", 0.6669, 0.6653, 0.0131], ["C", 0.8324, 0.9989, 0.0126], ["C", 0.666, 0.1677, 0.0124], ["C", 0.8328, 0.5014, 0.0116], ["C", 0.0013, 0.8333, 0.0134], ["C", 0.9995, 0.3332, 0.0144], ["Si", 0.1676, 0.6666, 0.0532], ["Si", 0.3341, 0.001, 0.0535], ["Si", 0.1671, 0.1667, 0.0534], ["Si", 0.3339, 0.5002, 0.0536], ["Si", 0.5003, 0.8338, 0.0534], ["Si", 0.5006, 0.3336, 0.0545], ["Si", 0.6672, 0.6665, 0.0533], ["Si", 0.8333, 0.0, 0.0532], ["Si", 0.6667, 0.1674, 0.053], ["Si", 0.8331, 0.5006, 0.0527], ["Si", 0.0003, 0.8335, 0.0534], ["Si", 0.0002, 0.3337, 0.0539], ["C", 0.1667, 0.5, 0.0671], ["C", 0.3333, 0.8333, 0.0671], ["C", 0.1667, 1.0, 0.0671], ["C", 0.3333, 0.3333, 0.0671], ["C", 0.5, 0.6667, 0.0671], ["C", 0.5, 0.1667, 0.0671], ["C", 0.6667, 0.5, 0.0671], ["C", 0.8333, 0.8333, 0.0671], ["C", 0.6667, 1.0, 0.0671], ["C", 0.8333, 0.3333, 0.0671], ["C", 0.0, 0.6667, 0.0671], ["C", 0.0, 0.1667, 0.0671], ["Si", 0.1667, 0.5, 0.1075], ["Si", 0.3333, 0.8333, 0.1075], ["Si", 0.1667, 1.0, 0.1075], ["Si", 0.3333, 0.3333, 0.1075], ["Si", 0.5, 0.6667, 0.1075], ["Si", 0.5, 0.1667, 0.1075], ["Si", 0.6667, 0.5, 0.1075], ["Si", 0.8333, 0.8333, 0.1075], ["Si", 0.6667, 1.0, 0.1075], ["Si", 0.8333, 0.3333, 0.1075], ["Si", 0.0, 0.6667, 0.1075], ["Si", 0.0, 0.1667, 0.1075], ["C", 0.1667, 0.6667, 0.121], ["C", 0.3333, 0.0, 0.121], ["C", 0.1667, 0.1667, 0.121], ["C", 0.3333, 0.5, 0.121], ["C", 0.5, 0.8333, 0.121], ["C", 0.5, 0.3333, 0.121], ["C", 0.6667, 0.6667, 0.121], ["C", 0.8333, 0.0, 0.121], ["C", 0.6667, 0.1667, 0.121], ["C", 0.8333, 0.5, 0.121], ["C", 0.0, 0.8333, 0.121], ["C", 0.0, 0.3333, 0.121], ["Si", 0.1667, 0.6667, 0.1613], ["Si", 0.3333, 0.0, 0.1613], ["Si", 0.1667, 0.1667, 0.1613], ["Si", 0.3333, 0.5, 0.1613], ["Si", 0.5, 0.8333, 0.1613], ["Si", 0.5, 0.3333, 0.1613], ["Si", 0.6667, 0.6667, 0.1613], ["Si", 0.8333, 0.0, 0.1613], ["Si", 0.6667, 0.1667, 0.1613], ["Si", 0.8333, 0.5, 0.1613], ["Si", 0.0, 0.8333, 0.1613], ["Si", 0.0, 0.3333, 0.1613], ["C", 1.0, 0.5, 0.1746], ["C", 0.1667, 0.8333, 0.1746], ["C", 0.0, 0.0, 0.1746], ["C", 0.1667, 0.3333, 0.1746], ["C", 0.3333, 0.6667, 0.1746], ["C", 0.3333, 0.1667, 0.1746], ["C", 0.5, 0.5, 0.1746], ["C", 0.6667, 0.8333, 0.1746], ["C", 0.5, 1.0, 0.1746], ["C", 0.6667, 0.3333, 0.1746], ["C", 0.8333, 0.6667, 0.1746], ["C", 0.8333, 0.1667, 0.1746], ["Si", 1.0, 0.5, 0.215], ["Si", 0.1667, 0.8333, 0.215], ["Si", 0.0, 0.0, 0.215], ["Si", 0.1667, 0.3333, 0.215], ["Si", 0.3333, 0.6667, 0.215], ["Si", 0.3333, 0.1667, 0.215], ["Si", 0.5, 0.5, 0.215], ["Si", 0.6667, 0.8333, 0.215], ["Si", 0.5, 1.0, 0.215], ["Si", 0.6667, 0.3333, 0.215], ["Si", 0.8333, 0.6667, 0.215], ["Si", 0.8333, 0.1667, 0.215], ["C", 0.1667, 0.6667, 0.2284], ["C", 0.3333, 0.0, 0.2284], ["C", 0.1667, 0.1667, 0.2284], ["C", 0.3333, 0.5, 0.2284], ["C", 0.5, 0.8333, 0.2284], ["C", 0.5, 0.3333, 0.2284], ["C", 0.6667, 0.6667, 0.2284], ["C", 0.8333, 0.0, 0.2284], ["C", 0.6667, 0.1667, 0.2284], ["C", 0.8333, 0.5, 0.2284], ["C", 0.0, 0.8333, 0.2284], ["C", 0.0, 0.3333, 0.2284], ["H", 0.1667, 0.6667, 0.2513], ["H", 0.3333, 0.0, 0.2513], ["H", 0.1667, 0.1667, 0.2513], ["H", 0.3333, 0.5, 0.2513], ["H", 0.5, 0.8333, 0.2513], ["H", 0.5, 0.3333, 0.2513], ["H", 0.6667, 0.6667, 0.2513], ["H", 0.8333, 0.0, 0.2513], ["H", 0.6667, 0.1667, 0.2513], ["H", 0.8333, 0.5, 0.2513], ["H", 0.0, 0.8333, 0.2513], ["H", 0.0, 0.3333, 0.2513], ["O", 0.3469, 0.8987, 0.7597], ["O", 0.001, 0.9949, 0.9648], ["O", 0.6422, 0.3197, 0.7292], ["O", 0.3197, 0.6516, 0.6223], ["Ge", 0.5104, 0.7348, 0.9414], ["O", 0.9352, 0.4459, 0.8644], ["Ge", 0.8268, 0.339, 0.6375], ["B", 0.0602, 0.9026, 0.6817], ["O", 0.8425, 0.2875, 0.6721], ["O", 0.8588, 0.7526, 0.7451], ["O", 0.2501, 0.2485, 0.8451], ["O", 0.8272, 0.1853, 0.6197], ["O", 0.0795, 0.3079, 0.7619], ["O", 0.258, 0.6083, 0.7772], ["Ge", 0.8929, 0.1872, 0.7609], ["O", 0.8323, 0.2214, 0.7928], ["Ge", 0.692, 0.5699, 0.6402], ["Ge", 0.8265, 0.6014, 0.694], ["O", 0.063, 0.6859, 0.7692], ["O", 0.2042, 0.4538, 0.7069], ["O", 0.512, 0.6221, 0.9156], ["O", 0.911, 0.5504, 0.72], ["O", 0.7687, 0.4878, 0.662], ["B", 0.1984, 0.8802, 0.9386], ["Ge", 0.6337, 0.546, 0.8518], ["O", 0.5063, 0.8747, 0.9231], ["O", 0.8392, 0.8737, 0.9137], ["Ge", 0.9332, 0.8465, 0.941], ["B", 0.432, 0.0128, 0.7424], ["Ge", 0.6805, 0.1451, 0.8158], ["O", 0.6977, 0.9715, 0.8278], ["O", 0.6949, 0.6971, 0.6646], ["O", 0.0352, 0.1749, 0.6597], ["Ge", 0.318, 0.005, 0.6403], ["O", 0.3284, 0.1526, 0.6195], ["O", 0.6258, 0.3349, 0.9652], ["Ge", 0.8832, 0.1484, 0.6783], ["O", 0.0033, 0.4865, 0.9649], ["O", 0.672, 0.8457, 0.6192], ["B", 0.3296, 0.666, 0.6517], ["Ge", 0.3856, 0.5558, 0.7837], ["O", 0.848, 0.1827, 0.965], ["O", 0.0951, 0.9981, 0.7711], ["O", 0.4997, 0.9976, 0.9649], ["O", 0.3553, 0.6653, 0.9643], ["O", 0.9643, 0.1556, 0.7113], ["O", 0.385, 0.0444, 0.7181], ["B", 0.7448, 0.49, 0.8049], ["O", 0.5728, 0.0951, 0.7519], ["O", 0.0168, 0.9698, 0.7014], ["O", 0.6603, 0.8177, 0.9648], ["O", 0.6219, 0.4787, 0.8168], ["Ge", 0.2255, 0.7167, 0.7543], ["O", 0.4828, 0.3344, 0.9249], ["B", 0.4473, 0.9419, 0.9382], ["O", 0.1547, 0.3327, 0.966], ["Ge", 0.6749, 0.8024, 0.816], ["Ge", 0.4286, 0.4376, 0.9063], ["O", 0.1515, 0.3008, 0.6187], ["O", 0.6758, 0.3341, 0.6193], ["O", 0.8117, 0.2457, 0.7356], ["Ge", 0.004, 0.3332, 0.951], ["O", 0.7567, 0.4929, 0.776], ["O", 0.1838, 0.8471, 0.6204], ["O", 0.8493, 0.4876, 0.8216], ["B", 0.4906, 0.332, 0.955], ["O", 0.1783, 0.9847, 0.6658], ["O", 0.4426, 0.0667, 0.669], ["O", 0.4714, 0.2737, 0.6934], ["O", 0.1778, 0.8326, 0.9664], ["O", 0.0801, 0.8531, 0.9233], ["O", 0.543, 0.7218, 0.7898], ["O", 0.3836, 0.4613, 0.7527], ["O", 0.7274, 0.9801, 0.6753], ["O", 0.4685, 0.9931, 0.6199], ["O", 0.8371, 0.6729, 0.6177], ["O", 0.9734, 0.7546, 0.679], ["B", 0.6743, 0.2201, 0.7387], ["O", 0.3618, 0.1985, 0.9664], ["B", 0.0657, 0.1075, 0.7102], ["O", 0.6424, 0.7123, 0.8485], ["O", 0.2415, 0.3708, 0.906], ["B", 0.9416, 0.3232, 0.8605], ["B", 0.832, 0.0586, 0.8473], ["O", 0.3309, 0.9435, 0.9265], ["Ge", 0.8945, 0.612, 0.7535], ["O", 0.6446, 0.5188, 0.7073], ["B", 0.2176, 0.5825, 0.6989], ["B", 0.4286, 0.1266, 0.6935], ["Ge", 0.9066, 0.8934, 0.7695], ["B", 0.1121, 0.3453, 0.8962], ["O", 0.9531, 0.0811, 0.831], ["O", 0.8304, 0.8085, 0.8021], ["O", 0.0374, 0.9952, 0.8803], ["Ge", 0.6402, 0.8228, 0.6557], ["O", 0.3425, 0.4494, 0.8144], ["O", 0.2316, 0.6884, 0.7174], ["O", 0.4858, 0.4336, 0.8718], ["O", 0.141, 0.9845, 0.8205], ["O", 0.7912, 0.5566, 0.8664], ["O", 0.492, 0.4659, 0.9668], ["Ge", 0.0972, 0.075, 0.8468], ["B", 0.0661, 0.1698, 0.632], ["B", 0.2857, 0.3031, 0.818], ["O", 0.199, 0.1976, 0.7212], ["O", 0.0033, 0.3294, 0.9148], ["B", 0.8578, 0.498, 0.8509], ["O", 0.0657, 0.3226, 0.8686], ["O", 0.0097, 0.0365, 0.6188], ["Ge", 0.2147, 0.3566, 0.736], ["O", 0.8436, 0.6914, 0.9632], ["O", 0.9794, 0.4835, 0.6206], ["O", 0.5285, 0.5027, 0.6211], ["O", 0.4605, 0.7466, 0.6651], ["O", 0.2133, 0.6025, 0.6695], ["B", 0.5822, 0.37, 0.7102], ["O", 0.2584, 0.2121, 0.7948], ["B", 0.8968, 0.9545, 0.8889], ["O", 0.8319, 1.0, 0.76], ["O", 0.8118, 0.9931, 0.8745], ["O", 0.8259, 0.198, 0.8497], ["B", 0.1678, 0.0632, 0.7957]]}, "definitions": "The barrier for holes is the channel's valence edge less the insulator's, and that for electrons is the insulator's conduction edge less the channel's. By our own rule, the glass's valence edge passes over one filled level for every 20 anions, which in oxides usually puts it 0.2 to 0.7 eV under the highest, and with nitrogen can put it further. Its conduction edge passes over up to as many empty levels that are spread over fewer than ten atoms.", "run_times": ["r²SCAN and HSE06 on the channel's crystal (8 atoms): 8 s on 16 vCPUs (Intel Xeon).", "melt, quench and vibrations of the glass with PET-MAD, 6 runs (121 atoms): 1,031 to 1,606 s each on 4 vCPUs (Intel Xeon).", "r²SCAN relaxation of the glass in the DFT code, 6 runs (121 atoms): 335 to 755 s each on 16 vCPUs (AMD EPYC, Intel Xeon).", "levels of the glass in the DFT code, once with HSE06 and twice with dielectric-dependent PBE0, 6 runs (121 atoms): 396 to 539 s each on 16 vCPUs (AMD EPYC, Intel Xeon).", "melt and quench of the insulator on the channel with PET-MAD, 10 runs (290 atoms): 1,185 to 2,046 s each on 16 vCPUs (AMD EPYC).", "r²SCAN relaxation of the stack in the DFT code, 10 runs (386 atoms): 217 to 989 s each on 16 vCPUs (AMD EPYC, Intel Xeon)."]}